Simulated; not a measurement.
{"formula": "BaSn2BrF5", "space_group": "P4/nmm", "property": "relaxed structure and formation energy", "method": {"name": "r²SCAN", "program": "dft", "known_error": "On oxides and halides in our tests, it missed measured formation enthalpies by 0.07 eV per atom and volumes by 1% on average. Its competing phases and elements may have used any of our builds. Put on one zero, their energies agreed within 0.13 meV per atom in nine of ten, but about one magnetic run in fifty ended in another state."}, "notes": ["A learned potential took the relaxation's first steps, and DFT finished it. No distortion of lower symmetry was looked for, except any that an order of spins or orbitals brings, so the crystal may be unstable against one.", "The values with spin–orbit coupling rest on a further run, with no atom moved. All the others leave it out.", "The hull is built from a list of measured and predicted phases of these elements, in the same method. Most of those were relaxed by a learned potential and then loosely by DFT, which in a few left the potential's cell as it was.", "A label such as Sn1 counts that element's sites, in the structure's order.", "The formation energy is relative to bcc Ba, grey Sn, solid Br₂ and F₂ molecules.", "Our list of phases has no other structure of this formula, so none was compared.", "The gap of a halide in r²SCAN is typically 25 to 35% too narrow, by our tests."], "structure": {"origin_choice": 2, "cell": {"a": 5.865, "c": 9.553}, "sites": [["Ba", "2a", 0.75, 0.25, 0], ["Sn", "2c", 0.25, 0.25, 0.2747], ["Sn", "2c", 0.25, 0.25, 0.6751], ["Br", "2b", 0.75, 0.25, 0.5], ["F", "2c", 0.25, 0.25, 0.0464], ["F", "8j", 0.0169, 0.0169, 0.8098]], "relaxed_in": "r²SCAN", "before_relaxation": {"source": "a calculated one from the Open Quantum Materials Database", "space_group": "P4/nmm", "origin_choice": 2, "cell": {"a": 5.79, "c": 9.275}, "sites": [["Ba", "2a", 0.75, 0.25, 0], ["Sn", "2c", 0.25, 0.25, 0.2859], ["Sn", "2c", 0.25, 0.25, 0.6616], ["Br", "2b", 0.75, 0.25, 0.5], ["F", "2c", 0.25, 0.25, 0.0426], ["F", "8j", 0.0161, 0.0161, 0.8029]]}}, "values": {"formation_energy_eV_per_atom": -2.783, "energy_above_hull_meV_per_atom": 0, "cohesive_energy_eV_per_atom": 4.37, "band_gap_eV": 2.96, "gap_is_direct": false, "least_direct_gap_eV": 3.29, "density_g_per_cm3": 5.55, "volume_Å3_per_atom": 18.26, "magnetic_order": "none", "formation_energy_with_spin_orbit_eV_per_atom": -2.774, "band_gap_with_spin_orbit_eV": 2.91, "least_direct_gap_with_spin_orbit_eV": 3.23, "dimensions_of_bonding": 3, "is_polar": false, "nearest_neighbours_Å": {"Sn–F": 2.18, "Ba–F": 2.76, "Sn–Br": 3.38}, "neighbours": {"Ba": "12 F (8 at 2.76 and 4 at 2.97 Å) [distorted BaF₁₂ cuboctahedron]", "Sn1": "5 F (1 at 2.18 and 4 at 2.36 Å) and 4 Br at 3.64 Å", "Sn2": "4 F at 2.32 Å and 4 Br at 3.38 Å", "Br": "8 Sn (4 at 3.38 and 4 at 3.64 Å)", "F1": "1 Sn at 2.18 Å and 4 Ba at 2.97 Å", "F2": "2 Sn at 2.32 and 2.36 Å (126° apart) and 2 Ba at 2.76 Å"}, "shortest_distances_of_other_pairs_Å": {"Sn–Sn": 3.83, "Ba–Sn": 3.94}, "lowest_mixture_of_other_formulas": [{"formula": "BaSnF4", "space_group": "P4/nmm", "share_of_atoms": 0.667, "formation_energy_eV_per_atom": -3.338, "structure_is_from": "the Materials Project"}, {"formula": "SnBrF", "space_group": "Pnma", "share_of_atoms": 0.333, "formation_energy_eV_per_atom": -1.636, "structure_is_by_analogy": true}], "energy_above_that_mixture_meV_per_atom": -12}, "notes_on_the_results": {"notes": ["Through its 12 F, Ba shares faces with 4 Ba and 4 Sn, edges with 4 Sn, and corners with 4 Ba. Through its 4 Br and 5 F, Sn1 shares faces with 4 Ba and 5 Sn, edges with 4 Sn, and corners with 8 Sn. Through its 4 Br and 4 F, Sn2 shares faces with 5 Sn, edges with 4 Ba and 4 Sn, and corners with 8 Sn.", "The relaxed crystal is itself among the listed phases, one from OQMD.", "No moments survive from a start with parallel spins.", "The band gap is indirect, from A to Γ. The least direct gap lies at Γ."]}, "run_times": {"relaxation_and_ground_state": ["The learned potential PET-MAD, first guess at the structure, which DFT may not use (18 atoms): 14 s on 4 vCPUs (AMD EPYC).", "r²SCAN single point, 2 runs (18 atoms): 10 s (16 k-points) and 25 s (36 k-points, spin-polarised) on 4 vCPUs (Intel Xeon).", "r²SCAN relaxation (18 atoms, 36 k-points, 6 steps): 23 s on 4 vCPUs (Intel Xeon).", "r²SCAN relaxation (18 atoms, 128 k-points, 2 steps): 6 s on 16 vCPUs (AMD EPYC).", "r²SCAN single point with band energies (18 atoms, 36 k-points, bands at 42 k-points): 12 s on 16 vCPUs (AMD EPYC).", "r²SCAN single point with band energies (18 atoms, 36 k-points, bands at 6 k-points): 13 s on 4 vCPUs (Intel Xeon).", "r²SCAN+SOC single point with band energies (18 atoms, 16 k-points, bands at 11 k-points): 10 s on 16 vCPUs (AMD EPYC).", "Together these used 13 vCPU-minutes."]}}